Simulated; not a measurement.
{"material": "amorphous SiO₂/largely crystalline HfO₂ with an oxide layer of 75% Ge and 25% Mg", "family": "dipole layers between amorphous silica and largely crystalline hafnia", "design": {"dopant": "Mg", "codopant": "Ge", "share": 75}, "added_cations_1e14_per_cm2": {"Ge": 5.44, "Mg": 1.81}, "method": "Learned potentials made this structure. NEP89 quenched the two films, and PET-MAD relaxed them, and then, with every mass set to 25 u, melted the middle of the stack at 5000 K, held it at 3200 K for 4.5 ps, cooled it to 1400 K in 9 ps and then to 100 K, and relaxed it. r²SCAN at 500 eV (PAW, Γ point, dipole correction) then relaxed it for up to 12 steps, towards 0.12 eV/Å. Atoms tagged 0 stayed where the potentials put them, and those tagged 2 moved as one body. The undoped stacks' and crystalline oxides' values were calculated beforehand in the DFT code, with the same PAW files. A threshold shift is the vacuum step of a blank, which is the same stack with a layer of HfO₂, less this stack's.", "check_against_measurements": "This method missed its check: for six elements, differences between mean shifts were 0.32 V off, where 0.25 was allowed and predicting no change gives 0.44. That supports a large change's direction, and not its size. The other quantities are unchecked. No measured shift was compared for Ge.", "limits": "There is no silicon channel, gate metal or fixed charge, and the layer was put at the interface by hand. The potentials have no explicit long-range electrostatics. PET-MAD's energies favour large dipoles more than r²SCAN's do, so it probably exaggerates differences between layers. The slab's free faces can set its gap. The melt's height is fixed by an assumed volume for each oxide, which the added thickness mostly repeats.", "note": "This is one small glass. Its step scatters from glass to glass by 0.6 to 1.2 V, depending on the layer, so only the mean of many is a prediction. A state's shares are as the DFT code divides it among the atoms, and another division would give other shares.", "zero_of_the_shifts": "The blank only adds HfO₂ to HfO₂, which should shift nothing, yet its vacuum step lies 0.26 ± 0.05 V from that of the stack with no layer, for an unknown cause. So the zero of these shifts is unsure by about that much, and those from the blank were mostly more negative than the measured ones. This layer's mean shift is negative from the blank and positive from the stack with no layer, so the calculation doesn't show which way it moves a threshold.", "threshold_shift_of_all_cells_V": {"mean": -0.193, "standard_error": 0.07, "cells": 127, "mean_from_the_stack_with_no_layer": 0.063}, "r2SCAN": {"vacuum_step_hafnia_less_silica_eV": -1.597, "slab_gap_eV": 3.771, "highest_filled_state_shares": {"O": 0.96, "Si": 0.0, "Hf": 0.04, "Ge": 0.0, "Mg": 0.0}, "lowest_empty_state_shares": {"O": 0.56, "Si": 0.04, "Hf": 0.16, "Ge": 0.21, "Mg": 0.03}, "threshold_shift_V": -0.093, "largest_force_left_eV_per_angstrom": 0.087, "dopants": {"Ge": {"effective_coordination_number": 4.13, "oxygen_bond_angstrom": 1.768, "share_of_its_oxygens_on_Si": 0.32, "share_of_its_oxygens_on_Hf": 0.64}, "Mg": {"effective_coordination_number": 3.84, "oxygen_bond_angstrom": 1.98, "share_of_its_oxygens_on_Si": 0.62, "share_of_its_oxygens_on_Hf": 0.5}}, "Si_O_Si_bridges": 41, "oxygens_on_one_Si": 15, "O_O_bonds": 0}, "structure_from_the_learned_potentials": {"cell_angstrom": [10.5, 10.5, 29.0], "elements": "O O O O O O O O O Si O O Si Si O Si Si Si O O O O O O O Si O O O O O Si O O O O O O O O O O Si Si Si O Si O O O Si O O O Si Si O O Si Si Si O Si O Si Si O O Si O Si Si O Hf O O O O O O O Hf Hf O O O Hf Hf O Hf O O O Hf Hf O Hf O O O Hf O O O O O O Hf O O O O Hf O O Hf O Hf Hf O O O O Hf O Hf O O O O O Hf O Hf Hf O Hf Hf O Hf O Hf O O O Ge O O O Mg O O O Ge O Ge O O O Mg O O Ge Ge O Ge", "tags": "1001000100101011101011011101100011011110001100100000001011101111101100002221211212211121211222111111121212112122211111221221121112222212212221221111111111111111111111", "positions_angstrom": [[1.956, 2.332, 10.364], [7.977, 2.748, 7.011], [0.426, 9.484, 7.593], [10.24, 9.211, 15.697], [2.584, 2.646, 5.883], [4.185, 0.449, 6.344], [9.515, 9.741, 5.406], [1.498, 5.807, 9.928], [2.039, 4.202, 7.909], [7.746, 1.691, 8.206], [9.79, 9.258, 12.902], [6.371, 1.012, 7.749], [2.5, 0.975, 9.614], [0.568, 9.525, 5.966], [9.537, 3.995, 13.71], [5.396, 5.286, 9.827], [1.569, 6.098, 11.504], [9.56, 9.828, 8.381], [6.335, 10.389, 10.43], [1.297, 8.131, 5.469], [8.428, 6.078, 10.342], [4.112, 0.82, 9.729], [8.597, 4.931, 5.769], [7.803, 8.333, 11.491], [7.539, 2.162, 9.732], [5.339, 3.173, 12.274], [0.085, 3.268, 6.381], [7.149, 6.094, 12.764], [5.922, 6.669, 10.49], [8.351, 9.051, 7.625], [9.152, 0.88, 8.211], [5.559, 10.349, 7.002], [3.088, 10.007, 12.633], [9.529, 6.691, 14.504], [2.138, 6.81, 7.645], [1.904, 10.106, 10.316], [9.666, 9.371, 9.963], [6.476, 2.077, 12.056], [2.445, 4.781, 12.047], [9.245, 4.48, 8.353], [2.243, 1.184, 8.035], [7.773, 6.522, 7.72], [7.33, 6.789, 11.36], [2.762, 9.104, 11.334], [9.147, 3.828, 6.845], [1.614, 5.299, 5.586], [4.953, 3.04, 15.29], [8.038, 7.598, 5.384], [1.598, 0.23, 5.633], [6.657, 4.666, 8.98], [1.607, 3.85, 6.391], [4.051, 5.562, 8.903], [10.165, 6.702, 6.749], [6.602, 9.758, 5.862], [7.185, 1.159, 10.947], [1.216, 6.734, 6.31], [1.543, 2.137, 13.234], [1.554, 0.548, 17.999], [4.97, 9.924, 9.727], [2.69, 1.112, 6.466], [10.281, 5.498, 13.765], [2.139, 7.625, 11.696], [8.979, 9.43, 11.466], [4.16, 8.811, 10.562], [9.362, 9.807, 14.412], [8.066, 5.465, 8.901], [5.149, 4.238, 11.085], [8.475, 0.474, 11.597], [8.619, 6.443, 6.347], [5.19, 9.317, 8.234], [2.451, 5.576, 8.657], [8.099, 9.102, 6.013], [5.572, 3.983, 21.799], [4.103, 7.484, 23.186], [2.807, 2.237, 23.562], [7.329, 7.718, 17.727], [5.249, 9.233, 23.612], [9.352, 2.273, 19.652], [4.806, 9.674, 16.719], [8.102, 3.985, 21.609], [3.987, 7.405, 15.465], [6.689, 5.733, 22.09], [1.438, 2.236, 22.087], [1.646, 2.214, 19.999], [9.688, 5.819, 19.778], [1.588, 9.15, 19.887], [1.44, 9.235, 22.084], [1.849, 4.072, 15.967], [0.001, 2.233, 23.613], [2.876, 0.458, 19.516], [4.578, 7.129, 18.158], [2.808, 9.238, 23.559], [2.806, 5.739, 23.56], [4.103, 0.483, 23.189], [0.211, 2.166, 18.168], [6.724, 2.182, 19.866], [2.84, 3.966, 19.459], [6.849, 0.165, 17.895], [4.171, 1.847, 19.045], [4.665, 4.316, 18.877], [8.683, 7.59, 16.052], [2.853, 7.485, 21.602], [5.519, 2.446, 16.76], [5.248, 5.733, 23.612], [5.157, 4.877, 15.832], [8.057, 5.736, 23.566], [7.116, 3.914, 18.105], [5.835, 8.931, 18.355], [0.322, 3.986, 21.8], [6.968, 9.193, 20.006], [0.324, 7.486, 21.799], [0.001, 9.235, 23.612], [9.354, 7.485, 23.192], [9.594, 4.04, 17.681], [9.511, 0.587, 17.692], [8.514, 4.282, 19.643], [9.86, 7.537, 17.672], [3.122, 0.966, 13.939], [4.102, 3.982, 23.19], [8.103, 0.485, 21.607], [7.144, 5.808, 20.001], [8.059, 2.237, 23.567], [8.104, 7.484, 21.608], [0.241, 9.408, 17.818], [2.114, 5.794, 19.878], [6.69, 2.235, 22.092], [4.147, 9.296, 19.517], [9.454, 9.313, 19.464], [2.719, 5.497, 17.091], [2.852, 0.485, 21.603], [5.575, 0.485, 21.8], [9.355, 0.484, 23.19], [0.324, 0.485, 21.796], [1.438, 5.736, 22.086], [2.863, 7.638, 19.381], [5.249, 2.234, 23.616], [6.691, 9.234, 22.089], [8.195, 0.482, 19.379], [5.577, 7.484, 21.799], [9.353, 3.984, 23.193], [8.058, 9.237, 23.565], [8.525, 7.406, 19.483], [2.85, 3.985, 21.605], [10.5, 5.735, 23.614], [2.205, 8.42, 17.488], [9.578, 2.544, 14.718], [5.6, 3.73, 13.817], [8.027, 2.787, 15.593], [7.912, 9.229, 14.978], [6.127, 0.56, 16.099], [9.387, 0.92, 14.215], [7.756, 5.642, 15.936], [0.15, 5.961, 12.25], [4.261, 6.135, 16.698], [1.783, 3.397, 17.868], [2.269, 3.039, 11.93], [3.313, 3.027, 15.177], [3.901, 2.394, 12.358], [1.136, 5.227, 14.599], [6.542, 5.404, 14.363], [5.029, 1.407, 14.645], [0.369, 2.592, 15.912], [8.132, 4.141, 16.708], [5.624, 2.859, 18.577], [2.548, 10.151, 15.287], [3.323, 8.895, 16.174]]}, "structure_after_r2SCAN": {"cell_angstrom": [10.5, 10.5, 29.0], "elements": "O O O O O O O O O Si O O Si Si O Si Si Si O O O O O O O Si O O O O O Si O O O O O O O O O O Si Si Si O Si O O O Si O O O Si Si O O Si Si Si O Si O Si Si O O Si O Si Si O Hf O O O O O O O Hf Hf O O O Hf Hf O Hf O O O Hf Hf O Hf O O O Hf O O O O O O Hf O O O O Hf O O Hf O Hf Hf O O O O Hf O Hf O O O O O Hf O Hf Hf O Hf Hf O Hf O Hf O O O Ge O O O Mg O O O Ge O Ge O O O Mg O O Ge Ge O Ge", "tags": "1001000100101011101011011101100011011110001100100000001011101111101100002221211212211121211222111111121212112122211111221221121112222212212221221111111111111111111111", "positions_angstrom": [[1.946, 2.376, 10.315], [7.977, 2.748, 7.011], [0.426, 9.484, 7.593], [10.197, 9.34, 15.618], [2.584, 2.646, 5.883], [4.185, 0.449, 6.344], [9.515, 9.741, 5.406], [1.49, 5.83, 9.91], [2.039, 4.202, 7.909], [7.746, 1.691, 8.206], [9.812, 9.332, 12.852], [6.371, 1.012, 7.749], [2.496, 1.001, 9.609], [0.568, 9.525, 5.966], [9.485, 4.085, 13.598], [5.399, 5.312, 9.805], [1.544, 6.154, 11.477], [9.56, 9.828, 8.381], [6.328, 10.402, 10.416], [1.297, 8.131, 5.469], [8.429, 6.104, 10.326], [4.107, 0.836, 9.73], [8.597, 4.931, 5.769], [7.801, 8.374, 11.468], [7.527, 2.185, 9.72], [5.298, 3.2, 12.226], [0.085, 3.268, 6.381], [7.136, 6.136, 12.714], [5.927, 6.707, 10.44], [8.351, 9.051, 7.625], [9.152, 0.88, 8.211], [5.559, 10.349, 7.002], [3.07, 10.062, 12.611], [9.465, 6.787, 14.416], [2.138, 6.81, 7.645], [1.89, 10.139, 10.306], [9.678, 9.38, 9.952], [6.432, 2.097, 12.029], [2.405, 4.836, 12.036], [9.245, 4.48, 8.353], [2.243, 1.184, 8.035], [7.773, 6.522, 7.72], [7.329, 6.833, 11.319], [2.747, 9.143, 11.325], [9.147, 3.828, 6.845], [1.614, 5.299, 5.586], [4.869, 3.133, 15.202], [8.038, 7.598, 5.384], [1.598, 0.23, 5.633], [6.657, 4.666, 8.98], [1.607, 3.85, 6.391], [4.051, 5.562, 8.903], [10.165, 6.702, 6.749], [6.602, 9.758, 5.862], [7.162, 1.183, 10.929], [1.216, 6.734, 6.31], [1.464, 2.197, 13.156], [1.495, 0.685, 17.887], [4.96, 9.938, 9.722], [2.69, 1.112, 6.466], [10.208, 5.593, 13.673], [2.125, 7.668, 11.683], [8.978, 9.47, 11.436], [4.148, 8.836, 10.567], [9.33, 9.91, 14.328], [8.066, 5.465, 8.901], [5.127, 4.278, 11.058], [8.461, 0.509, 11.565], [8.619, 6.443, 6.347], [5.19, 9.317, 8.234], [2.451, 5.576, 8.657], [8.099, 9.102, 6.013], [5.535, 4.138, 21.676], [4.065, 7.638, 23.063], [2.77, 2.391, 23.438], [7.276, 7.858, 17.612], [5.212, 9.388, 23.489], [9.286, 2.423, 19.531], [4.749, 9.778, 16.597], [8.065, 4.14, 21.486], [3.94, 7.499, 15.368], [6.652, 5.888, 21.967], [1.401, 2.391, 21.963], [1.595, 2.354, 19.882], [9.63, 5.956, 19.643], [1.543, 9.296, 19.767], [1.402, 9.39, 21.961], [1.789, 4.204, 15.878], [-0.037, 2.388, 23.49], [2.82, 0.606, 19.396], [4.528, 7.257, 18.055], [2.771, 9.393, 23.436], [2.769, 5.894, 23.437], [4.065, 0.638, 23.066], [0.148, 2.295, 18.055], [6.659, 2.33, 19.744], [2.775, 4.113, 19.334], [6.784, 0.299, 17.777], [4.1, 2.004, 18.917], [4.596, 4.465, 18.736], [8.624, 7.699, 15.956], [2.815, 7.64, 21.479], [5.468, 2.561, 16.651], [5.21, 5.887, 23.489], [5.065, 4.976, 15.734], [8.02, 5.891, 23.442], [7.046, 4.053, 17.978], [5.778, 9.069, 18.244], [0.285, 4.141, 21.677], [6.917, 9.337, 19.884], [0.286, 7.64, 21.676], [-0.036, 9.39, 23.489], [9.316, 7.64, 23.069], [9.532, 4.183, 17.542], [9.446, 0.72, 17.579], [8.451, 4.426, 19.513], [9.812, 7.666, 17.563], [3.043, 1.047, 13.883], [4.064, 4.137, 23.067], [8.065, 0.64, 21.484], [7.09, 5.96, 19.865], [8.022, 2.392, 23.444], [8.067, 7.639, 21.484], [0.188, 9.542, 17.711], [2.058, 5.941, 19.771], [6.653, 2.39, 21.969], [4.093, 9.442, 19.394], [9.401, 9.46, 19.352], [2.643, 5.631, 17.009], [2.815, 0.64, 21.48], [5.537, 0.64, 21.676], [9.318, 0.638, 23.067], [0.286, 0.64, 21.672], [1.4, 5.891, 21.963], [2.813, 7.781, 19.264], [5.212, 2.389, 23.493], [6.653, 9.389, 21.966], [8.137, 0.625, 19.252], [5.539, 7.639, 21.675], [9.315, 4.139, 23.07], [8.021, 9.392, 23.441], [8.476, 7.55, 19.361], [2.813, 4.14, 21.482], [10.462, 5.89, 23.491], [2.148, 8.53, 17.383], [9.533, 2.646, 14.613], [5.546, 3.795, 13.752], [7.98, 2.9, 15.484], [7.876, 9.32, 14.859], [6.068, 0.672, 15.981], [9.328, 1.02, 14.125], [7.656, 5.772, 15.835], [0.098, 6.044, 12.164], [4.201, 6.238, 16.619], [1.701, 3.537, 17.766], [2.22, 3.103, 11.874], [3.231, 3.132, 15.086], [3.848, 2.45, 12.297], [1.062, 5.335, 14.508], [6.425, 5.51, 14.286], [4.938, 1.494, 14.569], [0.324, 2.707, 15.804], [8.063, 4.265, 16.582], [5.56, 3.006, 18.452], [2.448, 10.247, 15.224], [3.264, 8.988, 16.064]]}, "run_times": ["melt and quench of 2 cells with the learned potential PET-MAD, 64 runs (166 atoms): 1,960 to 6,501 s each on 4 vCPUs (AMD EPYC, Intel Xeon).", "r²SCAN relaxation, 128 runs (166 atoms): 92 to 930 s each on 16 vCPUs (AMD EPYC, Intel Xeon).", "HSE06 single point, 4 runs (166 atoms): 463 to 975 s each on 16 vCPUs (AMD EPYC, Intel Xeon)."]}